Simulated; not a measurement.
{"formula": "Ca2CuZn2P3", "space_group": "P6_3/mmc", "property": "point defect", "of": {"defect": "Cu vacancy"}, "method": {"name": "HSE06 supercell at one k-point, with the atoms held where r²SCAN left them after a search in PBEsol, and corrected for its size", "program": "VASP 6.6.1, with our DFT code for the band gap and the permittivities, and pydefect 0.10.1 for the correction", "known_error": "This sort of defect wasn't checked systematically, but donors' levels deeper than 0.1 eV were 0.3 eV from measured ones on average, and anion vacancies' 0.5 eV."}, "notes": ["Charges from +1 to −1 were calculated, in a supercell of 112 atoms whose images lie 10.6 Å apart. There, at one mean-value k-point, away from Γ, VASP relaxed six defect structures with PBEsol, and then, with r²SCAN, the best at each charge that the defect held. A relaxation stops, often at its first step in the second functional, once it is predicted to gain under 4 meV more in the first or 8 meV in the second, and that gain is counted. One that runs out of steps may have up to 50 meV left. The size correction (after Kumagai and Oba) uses a static permittivity of 16 to 20 by axis.", "A shallow level's depth isn't the hybrid's own, since the model takes its mass and permittivity from the study in r²SCAN."], "caution": "The crystal's structure or ground state is in some doubt; see the notes after the results.", "structure": {"cell": {"a": 4.015, "c": 21.465}, "sites": [["Ca", "4e", 0, 0, 0.1586], ["Cu", "2c", "1/3", "2/3", 0.25], ["Zn", "4f", "1/3", "2/3", 0.5424], ["P", "2d", "1/3", "2/3", 0.75], ["P", "4f", "1/3", "2/3", 0.0749]], "relaxed_in": "r²SCAN", "starting_structure": "a measured one from the Crystallography Open Database"}, "values": {"host_band_gap_eV": 0.88, "stable_charges": [0, -1], "transition_levels": [{"charges": "0/-1", "above_valence_band_eV": 0.02, "below_conduction_band_eV": 0.87, "kind": "shallow acceptor"}]}, "ground_state": {"method": "r²SCAN", "program": "our DFT code", "energy_above_hull_meV_per_atom": 0, "magnetic_order": "none"}, "notes_on_the_results": {"notes": ["VASP then ran HSE06 on three of the defect's structures and on the perfect cell, with the atoms held. Those are the states that were stable in r²SCAN or might become so, and the hybrid hasn't tested any other charge. The valence-band top is the perfect cell's highest level, moved by r²SCAN's step from its k-point to the true top, and the gap of 0.9 eV is HSE06's by our DFT code.", "As the Fermi level rises through the gap, the defect's charge goes from 0 to −1. (0/−1) is shallow: no deeper state of its hole was found, and a hydrogen-like model with a calculated band mass of 0.37 free-electron masses binds it by roughly 0.016 eV. No positive state was found to be stable in the gap (though the crossing (+1/−1) lies only 0.27 eV inside the valence band).", "Counting from the valence-band top, the study from r²SCAN's energies, in the same gap, has (0/−1) at 0.05 eV.", "At a charge of −1, its 3 nearest P (at first 2.32 Å away) move about 0.05 Å outwards.", "The remaining notes are on the crystal's structure and ground state.", "In r²SCAN, a gap as narrow as this crystal's is often half the real one, or less."]}, "run_times": {"this_property": ["Our DFT code, r²SCAN single point (16 atoms, 72 k-points): 12 s on 4 vCPUs (AMD EPYC).", "Our DFT code, HSE06 single point with band energies (16 atoms, 98 k-points, bands at 1 k-point): 2.2 min on 16 vCPUs (AMD EPYC).", "Our DFT code, r²SCAN single point with band energies (16 atoms, 98 k-points, bands at 4 k-points): 12 s on 4 vCPUs (AMD EPYC).", "Our DFT code, r²SCAN DFPT Γ-point phonons, permittivity and Born charges with their ground state (16 atoms, 162 k-points, further k-points of its own for the field's response): 1.8 min on 16 vCPUs (AMD EPYC).", "pydefect, finite-size charge corrections, 11 runs: 2 to 4 s each on 4 vCPUs, summing to 32 s.", "Its runs, timed or not, include those on the perfect crystal, and the semilocal search for the defect's structures."]}}